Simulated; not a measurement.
{"formula": "SrAg2Au3", "space_group": "P6/mmm", "property": "electric field gradients and quadrupole couplings", "method": {"name": "r²SCAN", "program": "dft", "known_error": "These runs use's own PAW data, which differ from the ground state's."}, "notes": ["The gradients are for atoms at rest. Vzz is the tensor's principal value of largest size. A coupling is the size of eQVzz/h, for the isotope's tabulated quadrupole moment Q (Stone, IAEA, INDC(NDS)-0833, 2021).", "Spin–orbit coupling is left out, which can move the gradients at and beside Au. In our tests it moved some heavy elements' by next to nothing, and Bi's in Bi₂Se₃ by over half."], "caution": "Some of these results are doubtful; see the notes after them.", "structure": {"cell": {"a": 5.657, "c": 4.613}, "sites": [["Sr", "1a", 0, 0, 0], ["Ag", "2c", "1/3", "2/3", 0], ["Au", "3g", 0.5, 0, 0.5]], "relaxed_in": "r²SCAN", "starting_structure": "a calculated one from the Open Quantum Materials Database"}, "values": {"sites": {"Sr": {"Vzz_1e21_V_per_m2": 3.03, "asymmetry": 0.0, "isotope": "87Sr", "quadrupole_coupling_size_MHz": 22.4, "highest_NQR_line_MHz": 3.73}, "Ag": {"Vzz_1e21_V_per_m2": -11.0, "asymmetry": 0.0}, "Au": {"Vzz_1e21_V_per_m2": -20.8, "asymmetry": 0.78, "Vzz_axis": "at right angles to c", "isotope": "197Au", "quadrupole_coupling_size_MHz": 275, "highest_NQR_line_MHz": 151}}}, "ground_state": {"method": "r²SCAN", "program": "dft", "energy_above_hull_meV_per_atom": 44, "magnetic_order": "none"}, "notes_on_the_results": {"notes": ["By Löwdin's projections in the DFT code, Au's d orbitals hold 9.74 electrons, and dxy + dx²−y² − (dxz + dyz)/2 − dz² is +0.03, with z along the axis of Vzz. These counts move charge from anions to cations, so they compare only between sites with like neighbours, and to about 0.03 electron. A positive imbalance makes Vzz more positive, but uneven p orbitals, which aren't counted, often outweigh it.", "The gradient at Au is less sure than the known error says. Those of linear gold(I) were 11 to 38% too small, and those of square-planar gold(III) up to 1.9 mm/s off, most of all where the measured one is near zero.", "At Sr and Ag, a coarser mesh of k-points may change the gradient by up to a quarter, or by 0.04 × 10²¹ V/m² where it is small."]}, "run_times": {"this_property": ["r²SCAN single point with electric field gradients (6 atoms, 4,050 k-points): 50 s on 4 vCPUs (Intel Xeon).", "r²SCAN single point with electric field gradients on a coarser k-mesh as a check (6 atoms, 1,694 k-points): 36 s on 4 vCPUs (Intel Xeon).", "r²SCAN single point (6 atoms, 891 k-points): 14 s on 4 vCPUs (AMD EPYC).", "Together these used 6.7 vCPU-minutes."]}}